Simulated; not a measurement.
{"what": "Modifying a surface, as before an etch: added H, on bare Al(110)", "coverage": "16 H atoms in the cell, which is 17.8 per nm², or 2 for each (1×1) cell of the unreconstructed face", "series": "The coverage changes, through 1, 2, 4, 6, 8, 12, 16 and 24 in the cell.", "method": "Plane-wave PAW DFT in our DFT code, with a smooth cutoff centred on 570 eV, a shifted 3×4 mesh, a dipole correction, and Gaussian smearing of 0.2 eV, extrapolated to zero. Slabs and gases were relaxed in r²SCAN+rVV10. RPBE and rev-vdW-DF2 are single points on the r²SCAN+rVV10 structures and lattice, and of those only rev-vdW-DF2 has dispersion. The cell keeps the untreated lattice, so a modified layer can be strained. Energies have no zero-point, thermal or spin–orbit terms, and none is a barrier. Each slab's energy had a search for lower electronic states, spin-polarised ones included. Each gas is the lowest of a few shapes, in each functional's own lowest spin, which needn't be the measured ground state.", "starting_surface": "Al₆₄, over 90.0 Å². The slab was cut from the bulk crystal, with 8 atomic layers. The lowest 3 are held at the bulk's places.", "search": "Basin hopping with short anneals, on the learned potentials PET-MAD-XS and PET-MAD-S (1.6), which have no spin, tried 23,450 structures, with the added atoms on the surface, in its bonds and beneath it. From the lowest, 200 more were tried on another learned potential. The lowest structures with other added elements were also tried here, first on a learned potential. The surface's own atoms could move, but none was added or lost. A structure didn't count if a molecule had come off (but for a hydride that hydrogen bonds hold), if two like added atoms had bonded, if one lay among the held atoms, or if it stood over 6 Å above the starting top. DFT calculated 20 of them and relaxed 7, with PET-MAD-S choosing the optimiser's steps. DFT ranked them without spin, apart from the few that had a search for lower states. The lowest in this cell needn't be the real surface's form, nor one that it can reach.", "known_errors": "This kind's check against measurements passed for structures, and missed for energies and levels. In r²SCAN+rVV10, 25 bond lengths of adatoms on metals, Si and Ge were off by a mean 1.3% (0.03 Å), and the commonest site was right in all 30 layers, though for I on Ni(100) the lowest structure was a rebuilt one, and not the measured overlayer. It overbound H, O, Cl and I on metals by a mean 12% of the bond to the free atom (0.41 eV in 14 cases, against a mark of 8%), and by 28% in the four with a halogen. On those 14, rev-vdW-DF2 erred by 12% and RPBE by 5%. They take the lowest calculated coverage, which can be below the measured one. In r²SCAN+rVV10, eight changes of a work function, ionisation energy or electron affinity were off by a mean 38% (0.51 eV, against a mark of 25%), and 11 of 12 measured signs were right. The largest error was 87% (2.6 eV), for O on diamond, where the search found a rebuilt layer that the real surface needn't have. Against nine measured enthalpies of reactions among main-group gases, the bare electronic energies were off by a mean 2% (0.16 eV) in r²SCAN+rVV10, 8% in RPBE, 5% in rev-vdW-DF2 and 2% in HSE06. Against four of tungsten's fluorides, which also lack spin–orbit coupling, r²SCAN+rVV10 overbound by a mean 7% (0.9 eV). Removal energies haven't been checked against measurements, and aren't etch rates. They can jump by several eV between coverages, with how well the hole heals. Of about 1,600 whose remaining atoms another calculation also reached, a fifth were over 10% lower with the rest in its lowest known form. RPBE's removal energies can be far below the others'. In one test each on Si, TiN and HfO₂, relaxing the slabs in RPBE at its own volume raised them by 1, 5 and 19% (up to 0.65 eV), which closed under a fifth of that difference. A second search, twice as hard and from another seed, ended over 0.05 eV a cell above or below the first in 3 of 78 plain overlayers, and in 33 of 76 rebuilt layers. Those 33 differed by a median 3% of the mean reaction energy (0.04 eV), and four by over 10%. On the same structures and one k-point, VASP differed from our DFT code by a mean 0.7% in both 173 reaction energies (0.01 eV) and 100 removal energies (0.03 eV). Lower structures can still have been missed. A rebuilt layer's shift of levels depends on the structure that its search ended in, which all the methods share. In 76 such layers a second search moved it by a mean 22% (0.24 eV) in r²SCAN+rVV10, and by up to 2 eV, with a change of sign. It moved 78 plain overlayers' shifts by a mean 4%, and seven of those by 0.05 to 0.5 eV.", "lowest_structure_in_r²SCAN+rVV10": "Back bonds broken in the cell: 27. Added atoms that lie beneath a neighbour: 0. Atoms other than H, N, O, S and halogens that lie over 1.2 Å from the starting places that they best match: 7 Al (up to 2.3 Å). New bonds among the surface's own atoms: 6 Al–Al.", "reaction_energies_eV (negative is downhill)": [{"reaction": "1/2 H₂(g) → H(surface)", "mean_from_the_starting_surface": {"r²SCAN+rVV10": 0.0, "RPBE": 0.14, "rev-vdW-DF2": 0.02}, "methods_on_its_sign": "too near zero to tell", "mean_from_12_to_16_in_the_cell": {"r²SCAN+rVV10": 0.08, "RPBE": 0.19, "rev-vdW-DF2": 0.03}}, {"reaction": "H(g) → H(surface)", "mean_from_the_starting_surface": {"r²SCAN+rVV10": -2.33, "RPBE": -2.15, "rev-vdW-DF2": -2.41}, "methods_on_its_sign": "they agree"}], "taking_off_an_atom": {"about": "The energy to take one atom of the surface into the gas, alone or with ligands from within 5 Å. PET-MAD-S ranked up to 12 unlike atoms that have enough within that reach, mostly with only their own and the nearest others, and DFT relaxed what the easiest of those left behind. That had no further search, so each value is an upper bound on its reaction's energy in this cell. A lone atom was taken from a modified site. Bonds and moves are net changes, since a like atom can drop into the hole. Only these products were tried.", "from_this_surface": [{"leaves_as": "Al(g)", "its_unpaired_electrons_in_r²SCAN+rVV10": 1, "energy_eV": {"r²SCAN+rVV10": 4.2, "RPBE": 3.48, "rev-vdW-DF2": 3.69}, "methods_on_the_sign": "they agree", "bonds_cut": {"Al–Al": 5, "Al–H": 4}, "net_bonds_gained_by_the_rest": {"Al–Al": 1, "Al–H": 1}, "atoms_tried": 5, "largest_move_of_the_rest_Å": 1.51}, {"leaves_as": "AlH₃(g)", "its_unpaired_electrons_in_r²SCAN+rVV10": 0, "energy_eV": {"r²SCAN+rVV10": 2.14, "RPBE": 1.24, "rev-vdW-DF2": 1.72}, "methods_on_the_sign": "they agree", "bonds_cut": {"Al–Al": 9, "Al–H": 6}, "net_bonds_gained_by_the_rest": {"Al–Al": 4}, "its_ligands": "It had none of its 3 ligands, and took 3 from other atoms.", "atoms_tried": 8, "largest_move_of_the_rest_Å": 0.95}], "from_the_starting_surface": [{"leaves_as": "Al(g)", "its_unpaired_electrons_in_r²SCAN+rVV10": 1, "energy_eV": {"r²SCAN+rVV10": 3.92, "RPBE": 3.27, "rev-vdW-DF2": 3.48}, "methods_on_the_sign": "they agree", "bonds_cut": {"Al–Al": 7}, "atoms_tried": 3, "largest_move_of_the_rest_Å": 0.09}]}, "the_modified_layer": {"about": "All in r²SCAN+rVV10, as means over each group. For the surface's own atoms, two numbers are the values before and after the modification. Bonds are judged by distance. A back bond joins two of the starting surface's atoms, other than H and terminal groups, and counts as broken once it's 25% longer or another atom has gone into it. ICOHP (more negative for a stronger covalent bond, and not a bond energy) and the bond order ICOBI come from our DFT code's own, still provisional projection, and compare only between bonds of the same elements. Bader's charges are left out where their basins are in doubt. Löwdin's depend on the projection, and show only trends.", "added_atoms": [{"atoms": "16 H, bonded to 2 Al", "height_over_those_Å": 0.74, "Bader_charge_e": -0.83, "Löwdin_charge_e": -0.17, "H–Al": {"length_Å": 1.77, "range_Å": [1.7, 1.86], "ICOHP_eV": -3.13, "ICOBI": 0.4}}], "lowest_and_highest_added_atom_over_the_starting_top_Å": [0.3, 2.16], "mean_distance_to_the_nearest_like_added_atom_Å": {"H": 2.35}, "the_surface's_atoms": [{"atoms": "2 Al, bonded to 1 H of the added atoms", "rise_Å": -0.03, "Bader_charge_e": [0.07, 0.5], "change_of_Löwdin_charge_e": 0.15, "back_bonds_an_atom": {"before": 11.0, "kept": 8.0, "broken": 3.0}, "kept_back_bonds": {"to": "Al", "length_Å": [2.831, 2.843], "ICOHP_eV": [-1.7, -1.79], "ICOBI": [0.239, 0.275]}}, {"atoms": "2 Al, bonded to 3 H of the added atoms", "rise_Å": 0.43, "Bader_charge_e": [-0.07, null], "change_of_Löwdin_charge_e": 0.45, "back_bonds_an_atom": {"before": 7.0, "kept": 3.0, "broken": 4.0, "new": {"Al": 2.0}}, "kept_back_bonds": {"to": "Al", "length_Å": [2.791, 2.827], "ICOHP_eV": [-2.29, -1.87], "ICOBI": [0.38, 0.291]}}, {"atoms": "6 Al, bonded to 4 H of the added atoms", "rise_Å": 0.92, "Bader_charge_e": [-0.07, null], "change_of_Löwdin_charge_e": 0.43, "back_bonds_an_atom": {"before": 7.0, "kept": 3.2, "broken": 3.8, "new": {"Al": 1.3}}, "kept_back_bonds": {"to": "Al", "length_Å": [2.791, 2.852], "ICOHP_eV": [-2.26, -1.8], "ICOBI": [0.376, 0.299]}}], "broken_back_bonds_in_the_cell": 27}, "levels_eV": {"work_function_before_and_after": {"r²SCAN+rVV10": [4.18, 4.02], "RPBE": [4.03, 3.93], "rev-vdW-DF2": [4.26, 4.18]}, "its_change": {"r²SCAN+rVV10": -0.16, "RPBE": -0.1, "rev-vdW-DF2": -0.08}}, "other_structures": {"others_that_r²SCAN+rVV10_relaxed_to_within_0.01_to_0.2_eV_a_cell": 4, "some_with_other_sites_or_bonds (which needn't be the next lowest)": [{"r²SCAN+rVV10_energy_above_this_one_eV_a_cell": 1.63, "added_atoms": "8 H bonded to 1 Al; 8 H bonded to 3 Al. Broken bonds of the surface's own: 0."}]}, "structure": {"about": "Relaxed in r²SCAN+rVV10, in Cartesian Å, and without its 40 deepest atoms.", "cell": [[11.281, 0.0, 0.0], [0.0, 7.977, 0.0], [0.0, 0.0, 29.0]], "added": ["H 1.79 1.94 13.98", "H 7.43 2.05 13.97", "H 4.64 2.15 13.97", "H 10.28 1.84 13.97", "H 1.92 5.80 13.45", "H 7.57 6.18 13.45", "H 8.81 3.72 13.25", "H 3.17 0.28 13.25", "H 0.41 3.69 13.14", "H 6.05 0.30 13.13", "H 3.02 3.74 13.06", "H 8.66 0.25 13.06", "H 6.37 3.91 12.96", "H 0.73 0.08 12.96", "H 9.47 5.63 12.12", "H 3.83 6.33 12.12"], "others": ["Al 0.39 1.85 12.90", "Al 3.19 2.01 12.90", "Al 8.83 1.99 12.90", "Al 6.03 2.15 12.90", "Al 7.83 4.83 12.41", "Al 2.19 7.15 12.41", "Al 1.68 4.40 12.25", "Al 7.32 7.58 12.24", "Al 4.36 2.01 10.50", "Al 10.00 1.99 10.50", "Al 1.53 2.01 10.49", "Al 7.17 1.98 10.49", "Al 9.77 5.94 10.46", "Al 4.13 6.02 10.46", "Al 6.89 5.94 10.25", "Al 1.25 6.02 10.25", "Al 8.46 7.96 9.16", "Al 2.82 4.00 9.15", "Al 2.81 0.03 9.11", "Al 8.45 3.96 9.11", "Al 5.60 0.04 9.08", "Al 11.24 3.95 9.08", "Al 11.24 0.04 9.04", "Al 5.60 3.95 9.03"]}, "run_times": ["r²SCAN+rVV10 relaxation of the starting surface in our DFT code, with other functionals' single points (64 atoms): 290 s on 16 vCPUs (AMD EPYC).", "r²SCAN+rVV10 relaxations of a gas in our DFT code, with other functionals' single points, 4 runs (1 to 4 atoms): 29 to 1,029 s each on 8 vCPUs (AMD EPYC).", "relaxations with the treatment undone, on the learned potential PET-MAD-S (1.6): 22 s on 32 vCPUs (AMD EPYC).", "r²SCAN+rVV10 relaxations of the surfaces that products leave behind, in our DFT code, with other functionals' single points, 2 runs (63 to 76 atoms): 539 to 1,175 s each on 32 vCPUs (AMD EPYC, AMD EPYC 9755).", "basin hopping on the learned potentials PET-MAD-XS and PET-MAD-S (1.6), 2 runs (80 atoms): 1,893 to 2,487 s each on 16 vCPUs (AMD EPYC).", "random changes to structures, with no calculation: 7 s on 4 vCPUs (AMD EPYC).", "relaxations with a learned potential, and not DFT, 2 runs (80 atoms): 1 to 31 s each on one shared H100.", "r²SCAN+rVV10 relaxations of a coverage's candidates in our DFT code, with other functionals' single points (80 atoms): 1,351 s on 32 vCPUs (AMD EPYC 9755)."]}